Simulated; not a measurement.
{"formula": "Ti2IrZn5", "space_group": "Pbam", "property": "Mössbauer parameters", "of": {"nucleus": "193Ir"}, "method": {"name": "r²SCAN", "program": "dft", "known_error": "These runs use's own PAW data, which differ from the ground state's."}, "notes": ["Spin–orbit coupling is left out, which can move the gradients at and beside Ir. In our tests it moved some heavy elements' by next to nothing, and Bi's in Bi₂Se₃ by over half.", "Where the asymmetry is near 1, the signs and Vzz's axis say little."], "structure": {"cell": {"a": 5.64, "b": 11.326, "c": 3.628}, "sites": [["Ti", "4g", 0.2243, 0.1196, 0], ["Ir", "2b", 0, 0, 0.5], ["Zn", "2d", 0, 0.5, 0.5], ["Zn", "4g", 0.2294, 0.3723, 0], ["Zn", "4h", 0.0282, 0.7533, 0.5]], "relaxed_in": "r²SCAN", "starting_structure": "a calculated one from the Alexandria database"}, "values": {"sites": {"Ir": {"isomer_shift_mm_per_s": 1.43, "quadrupole_splitting_mm_per_s": 2.37, "Vzz_1e21_V_per_m2": 13.8, "asymmetry": 0.84, "Vzz_axis": "along c"}}}, "ground_state": {"method": "r²SCAN", "program": "dft", "energy_above_hull_meV_per_atom": 66, "magnetic_order": "none"}, "notes_on_the_results": {"notes": ["The parameters are for atoms at rest. Velocities are for the γ ray of 73 keV. The splitting has the sign of eQVzz, for the ground level's tabulated quadrupole moment Q of +751 mb (Stone, IAEA, INDC(NDS)-0833, 2021).", "By Löwdin's projections in the DFT code, Ir's d orbitals hold 8.21 electrons, and dxy + dx²−y² − (dxz + dyz)/2 − dz² is +0.01, with z along the axis of Vzz. These counts move charge from anions to cations, so they compare only between sites with like neighbours, and to about 0.03 electron. A positive imbalance makes Vzz more positive, but uneven p orbitals, which aren't counted, often outweigh it.", "The isomer shift is against Ir metal, from the density at the nucleus by a straight line that is fitted to the measured shifts of 7 sites. So few sites make the known error itself unsure, and five of them are complex ions, which we calculated in salts of our own choice."]}, "run_times": {"this_property": ["r²SCAN single point with electric field gradients (16 atoms, 768 k-points): 65 s on 4 vCPUs (Intel Xeon).", "r²SCAN single point with electric field gradients on a coarser k-mesh as a check (16 atoms, 420 k-points): 80 s on 4 vCPUs (Intel Xeon).", "r²SCAN single point (16 atoms, 420 k-points): 23 s on 16 vCPUs (AMD EPYC).", "Together these used 16 vCPU-minutes."]}}